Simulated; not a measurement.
{"formula": "K4NaPu3O12", "space_group": "Im-3m", "property": "refractive index and optical absorption", "method": {"name": "r²SCAN by independent particles, moved to HSE06's gap, without excitons, local fields, phonons or spin–orbit coupling", "program": "dft", "known_error": "We have no test on magnets, and in our tests on 54 other crystals with direct gaps over 1.2 eV, it missed the refractive index measured below the gap by 3% on average."}, "notes": ["Spin–orbit coupling, which is left out, splits a partly filled f shell, and may change the gap and this spectrum markedly.", "The onsets share the error of HSE06's gap. We have no test on such magnets, and in our tests on four magnetic dioxides of actinides HSE06 missed the measured gap by 0.3 eV on average.", "The remaining notes are on the crystal's structure and ground state.", "A partly filled 5f shell has several states in r²SCAN, and a calculation can end in one that is up to 0.1 eV per atom above the lowest, with another gap and another ranking of the magnetic orders.", "r²SCAN puts the filled 5f levels of plutonium too high and the empty ones too low, so the real gap may be much wider than r²SCAN's, as it was by 1.5 to 2 eV in our tests of three dioxides.", "With spin–orbit coupling a gap in r²SCAN is usually too narrow, so it needn't be nearer the real one than the gap without.", "r²SCAN can choose the wrong magnetic order, or give one to a crystal that really has none."], "caution": "Some of these results are doubtful; see the notes after them.", "structure": {"cell": {"a": 8.526}, "sites": [["K", "8c", 0.25, 0.25, 0.25], ["Na", "2a", 0, 0, 0], ["Pu", "6b", 0, 0.5, 0.5], ["O", "12d", 0.25, 0, 0.5], ["O", "12e", 0.2823, 0, 0]], "relaxed_in": "r²SCAN", "starting_structure": "a calculated one from the Alexandria database"}, "values": {"refractive_index_at_long_wavelengths": 2.09, "electronic_permittivity": 4.36, "refractive_index_at_589_nm": 2.22, "abbe_number": null, "onset_of_direct_absorption_at_1_per_μm_eV": 2.63, "onset_above_band_gap_eV": 0.32, "onset_of_direct_absorption_at_10_per_μm_eV": 3.03, "direct_absorption_at_589_nm_per_μm": 0, "efficiency_of_an_ideal_solar_cell_0.5_μm_thick_by_direct_absorption_percent": 9.1}, "ground_state": {"method": "r²SCAN", "program": "dft", "energy_above_hull_meV_per_atom": 0, "magnetic_order": "ferrimagnetic"}, "notes_on_the_results": {"notes": ["Every transition is moved up by 1.90 eV, which makes the least direct gap 2.55 eV, as in HSE06. The band gap in HSE06 is 2.32 eV, and without phonons nothing is absorbed between the two. The calculated cell is nearly 4 copies of a smaller one, whose bands it folds together, so the least direct gap here may be an indirect gap of that smaller cell.", "The transition across r²SCAN's least direct gap, at Γ in this cell's folded zone, is forbidden or nearly so: its Kane energy 2|p|²/m is under 0.01 eV. No transition at that point up to 3.0 eV higher has a mean Kane energy of 1 eV.", "Some polarisation reaches 1 per μm at 2.60 eV, and at 2.71 eV all of them do, a spread of 0.11 eV.", "Up to 10 eV, the mean ε₂, smoothed by 0.1 eV, has 6 peaks, of which the lowest in energy and the most prominent are 2.5 at 3.2 eV, 3.2 at 4.7 eV, 3.7 at 6.4 eV and 3.5 at 7.3 eV.", "The mean index rises by 0.2050 from 656 to 486 nm, for an Abbe number of 6.0, which doesn't count, since the crystal absorbs at or near those wavelengths.", "Sunlight (AM1.5G) offers 8.7 mA/cm² above the band gap of 2.32 eV, of which a film 500 nm thick on a mirror, with no reflection at its front, absorbs 4.9 by direct transitions. With only the radiative loss of a perfect absorber with that gap, a film's efficiency would be 9.1%. That is as uncertain as the absorption near the edge.", "The shift exceeds the gap that it corrects, so the strength of the absorption near the edge is uncertain. Where that absorption is strong, the index is uncertain too, even at long wavelengths. In a magnet one shift for all transitions is crude, and those within an ion's own shell, which colour many such crystals, are missing. Its magnetic order, with its orbitals, has less symmetry than the given structure, and so adds to any difference between polarisations. Domains, or warmth, would average that part out. With Pu, spin–orbit coupling could lower the edge by anything from almost nothing to about 1.2 eV, and no value from this spectrum is corrected for that. If p, d or f levels of Pu form a band edge, spin–orbit coupling mixes them, which can brighten a weak or forbidden transition, though not one that parity forbids, and can shrink the spread between polarisations. r²SCAN misplaces the f levels of Pu, so the transitions from or to them are unreliable.", "The order of its spins splits polarisations that the given structure makes alike, so the spread of the onsets is unsure, and the birefringence may owe something to that order.", "The remaining notes are on the crystal's structure and ground state.", "The ground state's moments on plutonium are the spins alone, without the orbital moments that spin–orbit coupling brings. The real moments on plutonium, and their order, may be quite different, or they may vanish.", "A distortion to a lower symmetry shifts atoms by up to 0.07 Å, which is averaged out in the structure that is given."]}, "run_times": {"this_property": ["HSE06 single point with band energies, 2 runs (20 atoms, 3×3×3 k-mesh, bands at 5 k-points, spin-polarised): 4.6 to 11 min each on 16 vCPUs.", "PBEsol+U single point, 2 runs (20 atoms, 8 k-points, spin-polarised): 22 to 27 s each on 4 vCPUs (Intel Xeon).", "PBEsol+U search for the lowest filling of the orbitals (20 atoms, 8 k-points, spin-polarised, light settings): 71 s on 4 vCPUs (Intel Xeon).", "r²SCAN single point with independent-particle optics, 2 runs (20 atoms, 108 k-points, spin-polarised): 2.0 min (1 k-point for the optics, 63 empty bands) and 7.6 min (101 empty bands, k·p interpolation between the k-points) on 16 vCPUs.", "Together these used 6.8 vCPU-hours."]}}